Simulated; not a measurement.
{"material": "rutile TiO₂ with 2 Al for Ti and 1 O vacancy in 16 formula units, in the lowest arrangement found, as a (110) film clamped to the lattice of MoO₂", "wanted": "its permittivity, soft modes and gap, as a capacitor's dielectric", "series": ["rutile TiO₂ with 2 Al for Ti and 1 O vacancy in 16 formula units, in the lowest arrangement found, as a (110) film clamped to the lattice of an electrode: the electrode changes", "rutile TiO₂ with 2 Al for Ti and 1 O vacancy in 16 formula units, in the lowest arrangement found, as a (110) film strained towards the lattice of MoO₂: the share of the misfit changes", "rutile TiO₂ with 2 Al for Ti and 1 O vacancy in 16 formula units, in the lowest arrangement found, as a (hkl) film clamped to the lattice of MoO₂: the film's plane changes", "rutile TiO₂ with n times 2 Al for Ti and 1 O vacancy, in the lowest arrangement found, as a (110) film clamped to the lattice of MoO₂: the share changes"], "method": "Plane-wave PAW DFT in VASP 6.6.1 (a patched build, r10), at 0 K and without spin, in a neutral periodic cell, Ti₁₄Al₂O₃₁. It has a cutoff of 600 eV, mostly the GW potentials, a correction for Pulay stress, and 8 k-points, moved a quarter of a step off Γ. The learned potential PET-MAD relaxed all 44 distinct arrangements of the added and missing atoms, and the film keeps the stress-free cell's. It then searched for distortions from 33 shaken starts, and PBEsol relaxed its lowest 2 minima and went on from the lowest. The arrangements had two searches, of which the second and longer favoured symmetric ones, and replaced the first only if PBEsol put it 3 meV per formula unit lower. Each functional relaxed the atoms and the lattice itself, and went on downhill wherever a vibration at Γ was unstable, alone or with a strain, whose stiffness was taken from the learned potential. So only distortions with this cell's period were tried. The film is a bulk cell with no surfaces, which can stretch and shear out of its plane. Its strain is counted from the stress-free cell's lattice in the same functional, with the shear that its dopants' order gives it, and is positive in tension. The electrode gives only its lattice, which is relaxed in that functional without spin, in a cell that lets its Mo atoms pair. The misfit is between the two crystals' lattices, each averaged to its ideal phase's symmetry. Force constants are by central differences: along all 138 directions in PBEsol, and along the soft and polar ones (21 in r²SCAN+rVV10 and 18 in the LDA) in the others, with PBEsol's between the rest. Optical permittivities and Born charges are by perturbation theory, which VASP doesn't have for meta-GGAs. So each permittivity that is labelled r²SCAN+rVV10 has that functional's structure and forces, but PBEsol's optical part and Born charges on that structure. For fields of 1 MV/cm, the atoms are relaxed at fixed strain under the field's forces on their zero-field Born charges, with the symmetry that the field leaves. Gaps are on a finer mesh through Γ. A hybrid's is for the r²SCAN+rVV10 structure, as PBEsol's gap there plus the hybrid's change from it on a coarse mesh. The dielectric-dependent hybrid is PBE0 with its share of exact exchange set to 1 over PBEsol's mean optical permittivity there.", "definitions": "Permittivities are relative and at fixed strain, for one domain with classical ions at 0 K, and have no part from moving walls, hopping defects or carriers. a, b and c are the conventional axes of the ideal rutile structure, as this cell deforms them. Where it shears them, values along a, b and c are along the three perpendicular directions that lie nearest to them. A mean is a third of the trace. A numerical range is for every force constant being 0.1 eV/Å² stiffer or softer, and a permittivity is given as over a value where a direction that carries a dipole is too flat to resolve. The permittivity between two fields is the change in electric displacement over the change in field, each applied to the relaxed cell. An axis's soft mode is the lowest transverse vibration that gives at least a tenth of the ions' permittivity along it, or else the one that gives most. Where several give about a tenth, a slight change in the forces can change which that is. Even with no strain, a film's plane can split equal vibrations, and so their share. A negative frequency is an imaginary one. A polar distortion is one that allows a polarisation which the ions on their ideal sites wouldn't, and may be only a dopant's off-centring. Shifts are from the nearest ideal sites, less the anions' mean shift. Their polarisation has no part from the electrons, and includes that of the atoms that move around a dopant or vacancy, which isn't ferroelectricity. Space groups hold within 0.012 Å, and coordinations are Hoppe's effective ones. A cell's framework is the bonds of the cations on Ti's sites, up to 1.3 times each one's mean length. The cell counts as its phase while it keeps most of the ideal framework's bonds, gains few others, and keeps roughly its shape, so it may be tilted, distorted, or rebuilt around a dopant.", "known_errors": ["Against measurements, where the first method is judged by marks that were set beforehand. In these checks alone, a cell with any polar distortion counts as having a 1/ε of 0, since none of the measured crystals is ferroelectric.", "1/ε of rutile, anatase, SnO₂ and GeO₂ at room temperature, in r²SCAN+rVV10, PBEsol and the LDA: 7 values are off by a mean 27%, 31% and 21%, or with signs −23%, −31% and −19% (mark 20%). That misses.", "1/ε of rutile, titanates and BaZrO₃ under 50 K, in r²SCAN+rVV10, PBEsol and the LDA: 6 values are off by a mean 32%, 49% and 31%, or with signs −27%, −49% and −2.7% (mark 20%). That misses.", "1/ε between undoped oxides or their axes, in r²SCAN+rVV10, PBEsol and the LDA: 20 changes are off by 23%, 24% and 26% of their mean size (mark 50%); the sign is right in 20, 20 and 20 of 20 (mark 80%). That passes. Scored again afterwards, with each polar cell's own permittivity: 20 changes are off by 24%, 26% and 26% of their mean size; the sign is right in 20, 19 and 20 of 20.", "1/ε with doping or alloying, in rutile, perovskites and MgO, where Al in rutile has only a sign, in r²SCAN+rVV10, PBEsol and the LDA: 7 changes are off by 132%, 122% and 136% of their mean size (mark 50%); the sign is right in 8, 5 and 7 of 10 (mark 80%). That misses. Scored again afterwards, with each polar cell's own permittivity: 7 changes are off by 62%, 72% and 63% of their mean size; the sign is right in 8, 6 and 7 of 10.", "Anatase's soft mode under strain, with no measurement on strained rutile, in r²SCAN+rVV10, PBEsol and the LDA: 3 changes are off by 113%, 121% and 62% of their mean size (mark 50%); the sign is right in 3, 3 and 3 of 3 (mark 100%). That misses.", "SrTiO₃'s permittivity between ±1 MV/cm at room temperature, from a fit that is probably extrapolated, and which of two directions in rutile a field lowers more, in r²SCAN+rVV10, PBEsol and the LDA: 1 value is off by 39%, 54% and 17%, or with signs 39%, 54% and 17% (mark 30%); the sign is right in 1, 1 and 1 of 1 (mark 100%). That misses.", "Undoped oxides' soft modes at room temperature, in r²SCAN+rVV10, PBEsol and the LDA: 11 values are off by a mean 17%, 27% and 15%, or with signs −14%, −27% and −9% (mark 15%). That misses.", "Lattice constants from rutile to RuO₂, IrO₂ and SnO₂, in r²SCAN+rVV10, PBEsol and the LDA: 6 changes are off by 10%, 17% and 16% of their mean size (mark 20%); the sign is right in 6, 6 and 6 of 6 (mark 100%). That passes.", "Undoped oxides' lattice constants at room temperature, in r²SCAN+rVV10, PBEsol and the LDA: 12 values are off by a mean 0.2%, 0.3% and 1.2%, or with signs −0.2%, −0.3% and −1.2% (mark 0.5%). That passes.", "Undoped oxides' optical permittivity, which for the first method is PBEsol's on its structure, in r²SCAN+rVV10, PBEsol and the LDA: 7 values are off by a mean 15%, 16% and 15%, or with signs 15%, 16% and 15% (mark 10%). That misses.", "Undoped oxides' gaps, mostly optical ones, in HSE06, the dielectric-dependent hybrid, r²SCAN+rVV10, PBEsol and the LDA: 18 values are off by a mean 8%, 6%, 29%, 42% and 40%, or with signs −2.6%, 3.0%, −29%, −42% and −40% (mark 10%); 11 changes are off by 38%, 20%, 38%, 48% and 43% of their mean size (mark 50%); the sign is right in 10, 11, 10, 9 and 10 of 11 (mark 80%). That passes.", "Undoped rutile TiO₂ is much too soft here. Its permittivity in r²SCAN+rVV10 is about 270 along a and 440 along c, against a measured 90 and 167 at room temperature, and 115 and 251 at 4 K (Samara and Peercy). So it probably turns polar too readily with strain or dopants. In PBEsol even the stress-free crystal distorts, by its vibration at (½, ½, ¼), which the real one doesn't.", "A ferroelectric cell's permittivity is that of one frozen domain. So a dopant or strain that makes it more polar can lower it here, and yet raise it at room temperature, by bringing the Curie point nearer. No such permittivity has a check against measurements.", "A finer k-mesh moved a soft mode's force constant by up to 0.1 eV/Å² in rutile, anatase and SrTiO₃, which is about 3% of a permittivity of 100, and 30% of one of 1,000. Equivalent axes can differ by as much. Four cases were repeated whole on finer meshes, which moved their gaps by under 1%.", "In the first 63 repeats in Quantum ESPRESSO, with other potentials, PBEsol's 1/ε differed by a median 3%. Soft crystals differed more: KTaO₃'s permittivity was about 330 here and 2,500 there, and BaO's 109 and 75.", "A doped cell is one arrangement, and not an average over them. So the arrangement, and the cell's shape, can decide the sign of a change, and of a trend with the share.", "The learned potential slightly favours polar forms. Of the first 135 cells that were searched again from another seed, two ended lower, by 1 and 4 meV per formula unit. "], "doubts": ["Some of these results are doubtful; see the notes after them."], "principal_static_permittivities": {"LDA": [44.7, 207, 298]}, "normal to the film": {"static_permittivity's_numerical_range": {"LDA": [43.8, 45.8]}, "permittivity_between_fields_of_±1_MV_per_cm": {"LDA": 44.4}, "polarisation_gained_in_each_field_uC_per_cm2": {"LDA": [3.86, 3.83]}, "energy_stored_in_each_field_J_per_cm3": {"LDA": [1.92, 1.9]}}, "its_share_of_the_ions'_permittivity": {"LDA": [0.26, 0.26, 0.26]}, "gap_eV": {"LDA": 2.02, "HSE06": 3.62, "dielectric-dependent hybrid": 3.52}, "dielectric-dependent_hybrid's_share_of_exact_exchange": 0.159, "space_group": {"r²SCAN+rVV10": "C2, whose arrangement is itself polar", "PBEsol": "P1, with a polar distortion", "LDA": "P1, with a polar distortion"}, "a_b_c_A": {"LDA": [4.713, 4.714, 2.758]}, "angles_deg": {"LDA": [90.0, 90.0, 91.4]}, "volume_per_formula_unit_A3": {"LDA": 30.63}, "as_a_film": {"electrode's_a_c_A": {"LDA": [4.814, 2.758]}, "strain_of_a_c_that_sets_the_plane_percent": {"LDA": [6.13, -5.3]}, "energy_over_the_stress-free_cell_meV_per_formula_unit": {"LDA": 175.5}}, "changes": {"from": "rutile TiO₂ with 2 Al for Ti and 1 O vacancy in 16 formula units, in the lowest arrangement found, as a (110) film at 0% biaxial strain", "1000 over the static permittivity normal to the film": {"LDA": 12.5, "methods_agree_on_the_sign": "yes"}, "the permittivity between fields of ±1 MV/cm normal to the film": {"LDA": -43.7, "methods_agree_on_the_sign": "yes"}, "the gap, in eV": {"LDA": 0.09, "HSE06": 0.11, "dielectric-dependent hybrid": 0.22, "methods_agree_on_the_sign": "yes"}}, "notes_on_the_results": {"doubts": ["The cell has a polar distortion in PBEsol and the LDA but not in r²SCAN+rVV10, so their static permittivities may lie on opposite sides of a polar instability.", "The dopants have one of several orientations to the film, the same at every strain. In the stress-free cell, PBEsol's permittivity is 160 normal to this plane, and 71.0 to 160 over the planes that are equivalent without dopants or distortions.", "In PBEsol and the LDA the cell is polar, so its permittivity may be a frozen ferroelectric's, and far from that at room temperature."]}, "run_times": ["a search with the learned potential PET-MAD, 3 runs (12 to 47 atoms): 35 to 321 s each on 16 vCPUs (AMD EPYC).", "a search with the learned potential PET-MAD (47 atoms): 489 s on 32 vCPUs (AMD EPYC).", "PBEsol relaxation in VASP, 8 runs (47 atoms): 439 to 1,021 s each on 32 vCPUs (AMD EPYC, Intel Xeon).", "PBEsol forces on displaced atoms in VASP, 36 runs (47 atoms): 895 to 2,629 s each on 32 vCPUs (AMD EPYC, Intel Xeon).", "PBEsol relaxation in VASP (12 atoms): 153 s on 16 vCPUs (AMD EPYC).", "r²SCAN+rVV10 relaxation in VASP, 5 runs (47 atoms): 1,373 to 2,075 s each on 32 vCPUs (AMD EPYC, Intel Xeon).", "PBEsol permittivity and Born charges by perturbation theory in VASP, 3 runs (47 atoms): 1,801 to 4,740 s each on 32 vCPUs (AMD EPYC, Intel Xeon).", "r²SCAN+rVV10 forces on displaced atoms in VASP, 16 runs (47 atoms): 873 to 1,999 s each on 32 vCPUs (AMD EPYC, Intel Xeon).", "r²SCAN+rVV10 relaxation in VASP (12 atoms): 631 s on 16 vCPUs (AMD EPYC).", "r²SCAN+rVV10 relaxation under constant forces in VASP, 2 runs (47 atoms): 1,897 to 2,831 s each on 32 vCPUs (AMD EPYC).", "r²SCAN+rVV10 levels on a fine mesh in VASP (47 atoms): 1,055 s on 32 vCPUs (AMD EPYC).", "PBEsol relaxation under constant forces in VASP, 2 runs (47 atoms): 624 to 698 s each on 32 vCPUs (AMD EPYC).", "PBEsol levels on a fine mesh in VASP, 3 runs (47 atoms): 465 to 654 s each on 32 vCPUs (AMD EPYC, Intel Xeon).", "LDA relaxation in VASP, 2 runs (47 atoms): 755 to 993 s each on 32 vCPUs (AMD EPYC).", "LDA forces on displaced atoms in VASP, 7 runs (47 atoms): 404 to 2,269 s each on 32 vCPUs (AMD EPYC, Intel Xeon).", "LDA relaxation in VASP (12 atoms): 377 s on 16 vCPUs (AMD EPYC).", "LDA permittivity and Born charges by perturbation theory in VASP (47 atoms): 1,923 s on 32 vCPUs (AMD EPYC).", "LDA relaxation under constant forces in VASP, 2 runs (47 atoms): 357 to 522 s each on 32 vCPUs (Intel Xeon).", "LDA levels on a fine mesh in VASP (47 atoms): 734 s on 32 vCPUs (AMD EPYC).", "HSE06 single point in VASP, 2 runs (47 atoms): 1,285 to 1,633 s each on 32 vCPUs (AMD EPYC).", "dielectric-dependent hybrid single point in VASP (47 atoms): 1,625 s on 32 vCPUs (AMD EPYC)."]}